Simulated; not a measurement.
{"formula": "Pd", "space_group": "Fm-3m", "property": "dilute substitutional solute", "of": {"solute": "Ag"}, "method": {"name": "r²SCAN supercell, relaxed in a fixed cell and corrected for its strain", "program": "dft", "known_error": "In pure non-magnetic metals, plain r²SCAN missed 22 measured heats of solution by 0.13 eV on average and up to 0.5, 32 changes of volume by 0.6 Å³ and up to 3.8, with transition metals' the worst, and 18 bindings with a vacancy by 0.07 eV and up to 0.2, and all three heats at saturation were 0.3 to 0.7 eV too high; no magnet was checked in this functional."}, "notes": ["One atom of Ag took the place of one of Pd in a ferromagnetic supercell of 48 atoms that repeats every 9.6 Å, and the atoms were relaxed in the fixed cell.", "No site between the atoms was calculated. Each relaxation kept its starting symmetry, so a lower form with less would have been missed. Zero-point motion and the entropy of vibrations are left out."], "caution": "The crystal's structure or ground state is in some doubt; see the notes after the results.", "structure": {"cell": {"a": 3.912}, "sites": [["Pd", "4a", 0, 0, 0]], "relaxed_in": "r²SCAN", "starting_structure": "a measured one from the Crystallography Open Database"}, "values": {"replaces": "Pd", "heat_of_solution_from_its_element_eV": -0.04, "heat_of_solution_at_saturation_eV": 0.11, "change_of_volume_Å3_per_solute_atom": 1.9}, "ground_state": {"method": "r²SCAN", "program": "dft", "energy_above_hull_meV_per_atom": 0, "magnetic_order": "ferromagnetic"}, "notes_on_the_results": {"notes": ["Its heat of solution is −0.04 eV, counted from fcc Ag (space group Fm-3m), so dissolving it gives off heat. At saturation the heat is 0.11 eV, with a chemical potential, counted from the element at 0 K, of −0.15 eV for Ag, in equilibrium with solid PdAg from the Materials Project. The higher that is, the less dissolves.", "Relaxing moves the nearest atoms: 12 Pd by 0.02 Å outwards on average. By the cell's stress and the host's bulk modulus, each atom of Ag would swell the crystal by 1.9 Å³, or 13% of a mean atom's volume. The Ag has next to no moment. It changes the crystal's net moment by −1.05 μB.", "The remaining notes are on the crystal's structure and ground state.", "Learned potentials relaxed some other structures of this formula and put them higher, and DFT didn't calculate them, so one may still be lower.", "DFT often gives a metal weak moments that the real one lacks, so this one's may not be real."]}, "run_times": {"this_property": ["Choice of a supercell: 4 s on 16 vCPUs (AMD EPYC).", "r²SCAN single point, 3 runs (1 atom, 10,368 k-points, spin-polarised): 42 to 52 s each on 4 vCPUs (AMD EPYC), summing to 2.3 min.", "r²SCAN single point, 3 runs (48 atoms, spin-polarised): from 60 s (3×3×3 k-mesh) to 5.8 min (6×6×6 k-mesh) on 16 vCPUs (AMD EPYC), summing to 7.8 min.", "r²SCAN relaxation in a fixed cell, 2 runs (48 atoms, 3×3×3 k-mesh, spin-polarised): 77 s (3 steps) and 78 s (4 steps) on 16 vCPUs (AMD EPYC).", "Together these used 3.0 vCPU-hours.", "Its runs, timed or not, include those on the perfect crystal, but not any shared ones behind its elements' energies and its competing phases."]}}